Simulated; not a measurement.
{"formula": "Co2TiGa", "space_group": "Fm-3m", "property": "Bader charges", "method": {"name": "r²SCAN, with Bader's analysis of the density", "program": "our DFT code", "known_error": "In our tests on over 100 crystals, our DFT code's and VASP's mean charges of an element differed by 0.01 e in the median, and by about 0.3 e at most, in perchlorates, where our DFT code's match a calculation with all the electrons."}, "notes": ["A Bader charge is not an oxidation state: in a salt it's usually smaller, and in an alloy it also counts how the atoms share the space.", "Our own script averages the atoms' charges, and gives any maximum of the density on a bond between two like atoms of a non-metal or metalloid to those atoms.", "Electrons between the atoms, as in an electride, count as an atom's unless the density has a maximum there.", "The remaining notes are on the crystal's structure and ground state.", "r²SCAN can give a metal moments that are too large, or that the real one lacks, and can choose the wrong order."], "caution": "The crystal's structure or ground state is in some doubt; see the notes after the results.", "values": {"mean_charges_e": {"Co": -0.65, "Ti": 1.36, "Ga": -0.05}, "mean_basin_volumes_Å3": {"Co": 13.5, "Ti": 9.2, "Ga": 13.0}}, "structure": {"cell": {"a": 5.817}, "sites": [["Co", "8c", 0.25, 0.25, 0.25], ["Ti", "4a", 0, 0, 0], ["Ga", "4b", 0.5, 0.5, 0.5]], "relaxed_in": "r²SCAN", "starting_structure": "a measured one from the Crystallography Open Database"}, "ground_state": {"method": "r²SCAN", "program": "our DFT code", "energy_above_hull_meV_per_atom": 0, "magnetic_order": "antiferromagnetic"}, "notes_on_the_results": {"notes": ["The remaining notes are on the crystal's structure and ground state.", "In its magnetic order, a distortion strains the crystal by up to 2.5%, which is averaged out in the structure that is given."]}, "run_times": {"this_property": ["Our DFT code, r²SCAN single point with Bader charges (8 atoms, 864 k-points, spin-polarised): 1.7 min on 4 vCPUs (Intel Xeon)."]}}